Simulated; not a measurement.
{"formula": "LuBiO3", "space_group": "C2/c", "property": "surface energy and band edges", "of": {"face": "(1 1 -1)", "terminations": ["O, with BiO at 0.34 Å beneath it as cut", "O, with BiO2 at 0.24 Å beneath it as cut"]}, "method": {"name": "r²SCAN on a slab, with HSE06 for the band edges that are marked so", "program": "dft", "known_error": "In our tests on ten faces, ionisation energies were on average 0.4 eV off in HSE06 and 0.8 in r²SCAN, and up to 1.1 and 1.7 too low (MgO), and seven faces' affinities 0.3 and 0.4 eV off on average, and up to 0.9 and 1.2; the surface energy is untested."}, "notes": ["The band edges are the crystal's own, and leave out the face's states in the gap, which either side may hold.", "The cut breaks 9.6 Lu–O (2.18 to 2.29 Å) bonds per nm², for the two new faces together.", "The slab's two sides differ, so its energy and stress are their means, and any pair of numbers is in the order of the terminations.", "The slab is bare and stoichiometric. A learned potential (PET-OMat) chose its cut and starting positions, from which r²SCAN relaxed it, with its middle held. A reconstruction may have been missed.", "The remaining notes are on the crystal's structure and ground state.", "With spin–orbit coupling a gap in r²SCAN is usually too narrow, so it needn't be nearer the real one than the gap without."], "caution": "Some of these results are doubtful; see the notes after them.", "values": {"mean_surface_energy_J_per_m2": 1.04, "ionisation_energy_eV": [7.03, 6.66], "electron_affinity_eV": [3.7, 3.33], "ionisation_energy_hse06_eV": [7.6, 7.25], "electron_affinity_hse06_eV": [3.5, 3.15], "filled_surface_states_above_valence_top_eV": 0.64, "mean_tensile_surface_stress_averaged_over_directions_N_per_m": -0.4, "outer_atoms_move_out_from_slab_middle_A": [{"O": 0.34}, {"O": 0.52}]}, "structure": {"cell": {"a": 10.25, "b": 6.096, "c": 10.459, "beta": 108.45}, "sites": [["Lu", "4c", 0.25, 0.25, 0], ["Lu", "4e", 0, 0.2497, 0.25], ["Bi", "8f", 0.1362, 0.1689, 0.6347], ["O", "8f", 0.0774, 0.1713, 0.0792], ["O", "8f", 0.1489, 0.0356, 0.8274], ["O", "8f", 0.1673, 0.4593, 0.368]], "relaxed_in": "r²SCAN", "starting_structure": "a calculated one from the Alexandria database", "slab": {"atoms": 100, "thickness_A": 24.7, "surface_cell": {"a": 5.96, "b": 10.54, "gamma": 90.0}}}, "ground_state": {"method": "r²SCAN", "program": "dft", "energy_above_hull_meV_per_atom": 31, "magnetic_order": "none"}, "notes_on_the_results": {"notes": ["Relaxing moves O atoms by up to 1.5 Å, so the values are of a face that has rearranged, and may no longer end as it was cut.", "The values leave out spin–orbit coupling, which takes the crystal's gap from 3.33 to 3.02 eV, and can move both band edges.", "Another cut of this face gives 1.04 J/m², as the mean of its two sides.", "The remaining notes are on the crystal's structure and ground state.", "The crystal's relaxation began in space group Cc with 20 atoms in the primitive cell, and ended within 0.03 Å of the higher symmetry of space group C2/c.", "Without spin–orbit coupling, a wide gap in r²SCAN of an oxide of Bi is typically within about 10% of the measured edge of absorption."]}, "run_times": {"this_property": ["The learned potential PET-OMat, first guess at the structure, which DFT may not use (20 atoms): 17 s on 4 vCPUs (AMD EPYC).", "The learned potential PET-OMat, screening and relaxations of candidate slabs, 3 runs (at most 128 atoms): from 4.6 min (1 face) to 13 min (16 faces) on 16 vCPUs, summing to 25 min.", "r²SCAN relaxation in a fixed cell, 8 runs (cell with vacuum): from 45 s (60 atoms, 6 k-points, 8 steps) to 3.4 min (100 atoms, 6 k-points, 7 steps) on 16 vCPUs, summing to 16 min.", "r²SCAN single point, 17 runs: from 11 s (60 atoms, 3 k-points, cell with vacuum) to 12 min (80 atoms, 54 k-points, cell with vacuum) on 16 vCPUs, summing to 34 min.", "r²SCAN single point, 3 runs (20 atoms): from 38 s (40 k-points) to 48 s (48 k-points) on 4 vCPUs (Intel Xeon), summing to 2.1 min.", "r²SCAN single point with band energies, 3 runs (100 atoms, 8 k-points, bands at 22 k-points, cell with vacuum): 2.5 to 7.3 min each on 16 vCPUs, summing to 15 min.", "r²SCAN single point with band energies, 2 runs (20 atoms, bands at 1 k-point): 16 s (18 k-points) and 19 s (24 k-points) on 4 vCPUs (Intel Xeon).", "HSE06 single point with band energies (20 atoms, 18 k-points, bands at 4 k-points): 20 s on 16 vCPUs (AMD EPYC).", "HSE06 single point, 3 runs (60 atoms, cell with vacuum): from 75 s (3 k-points) to 5.7 min (6 k-points) on 16 vCPUs, summing to 11 min.", "Together these used 27 vCPU-hours.", "These runs were for 6 cuts of its faces together."]}}